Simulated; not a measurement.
{"formula": "AuSn3Se4", "space_group": "I4/mmm", "property": "Mössbauer parameters", "of": {"nucleus": "197Au"}, "method": {"name": "r²SCAN+rVV10", "program": "dft", "known_error": "Those of linear gold(I) were 11 to 38% too small, and those of square-planar gold(III) up to 1.9 mm/s off, most of all where the measured one is near zero."}, "notes": ["Spin–orbit coupling is left out, which can move the gradients at and beside Au and Sn. In our tests it moved some heavy elements' by next to nothing, and Bi's in Bi₂Se₃ by over half.", "The line was fitted to shifts from −1.47 to +2.45 mm/s, so one outside that range may be further off."], "structure": {"cell": {"a": 5.824, "c": 11.578}, "sites": [["Au", "2a", 0, 0, 0], ["Sn", "2b", 0, 0, 0.5], ["Sn", "4d", 0, 0.5, 0.25], ["Se", "4c", 0, 0.5, 0], ["Se", "4e", 0, 0, 0.2432]], "relaxed_in": "r²SCAN+rVV10", "starting_structure": "a calculated one from the Alexandria database"}, "values": {"sites": {"Au": {"isomer_shift_mm_per_s": null, "quadrupole_splitting_mm_per_s": -0.08}}}, "ground_state": {"method": "r²SCAN+rVV10", "program": "dft", "energy_above_hull_meV_per_atom": 117, "magnetic_order": "none"}, "notes_on_the_results": {"notes": ["The parameters are for atoms at rest. Velocities are for the γ ray of 77.3 keV. The splitting has the sign of eQVzz, for the ground level's tabulated quadrupole moment Q of +547 mb (Stone, IAEA, INDC(NDS)-0833, 2021).", "At Au the isomer shift comes out as −2.49 mm/s.", "At Au, a coarser mesh of k-points changes the quadrupole splitting by 0.04 mm/s.", "So its gradient, in 10²¹ V/m², isn't given as a value: Vzz = −0.80 along c (towards a neighbouring Se) and η = 0.", "By Löwdin's projections in the DFT code, Au's d orbitals hold 9.76 electrons, and dxy + dx²−y² − (dxz + dyz)/2 − dz² is +0.02, with z along the axis of Vzz. These counts move charge from anions to cations, so they compare only between sites with like neighbours, and to about 0.03 electron. A positive imbalance makes Vzz more positive, but uneven p orbitals, which aren't counted, often outweigh it.", "The isomer shift is against a source in Pt, from the density at the nucleus by a straight line that is fitted to the measured shifts of 12 sites. It misses those by nearly a fifth of their range, so the shift isn't given as a value."]}, "run_times": {"this_property": ["r²SCAN+rVV10 single point with electric field gradients (8 atoms, 2,025 k-points): 52 s on 4 vCPUs (Intel Xeon).", "r²SCAN+rVV10 single point with electric field gradients on a coarser k-mesh as a check (8 atoms, 972 k-points): 98 s on 4 vCPUs (Intel Xeon).", "r²SCAN+rVV10 single point (8 atoms, 432 k-points): 18 s on 4 vCPUs (AMD EPYC).", "Together these used 11 vCPU-minutes."]}}